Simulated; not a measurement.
{"formula": "Hf3Zr3CrBi2", "space_group": "P-62m", "property": "plasma frequency and Fermi velocity", "method": {"name": "r²SCAN", "program": "The DFT code and BoltzTraP2 26.3.1", "known_error": "In our tests on 28 metals, its plasma frequencies missed the measured ones by 13% in the median and were mostly too high, most of all in the magnets Fe and FeSn, at 1.7 and 2.6 times the measured."}, "notes": ["BoltzTraP2 interpolated the bands from 108 irreducible k-points. The sums over the Fermi surface are at 300 K, without spin–orbit coupling. The plasma frequency is Drude's, unscreened. All electrons are taken to have one mean free path λ, which isn't calculated. Correlations that make electrons heavier are left out.", "These are the figures of the magnetic order that is given, and can change much with that order.", "The remaining notes are on the crystal's structure and ground state.", "r²SCAN puts the magnetic metals Cr, Fe and Co too low in energy beside many of their compounds, so one that has been made can seem unstable, most of all where that element is among its competing phases.", "r²SCAN can give a metal moments that are too large, or that the real one lacks, and can choose the wrong order."], "caution": "The crystal's structure or ground state is in some doubt; see the notes after the results.", "values": {"plasma_frequency_eV": 2.44, "rms_fermi_velocity_1e5_m_per_s": 2.71, "resistivity_times_mean_free_path_1e-16_ohm_m2": 24.0, "lowest_plasma_frequency_eV": 1.54, "highest_plasma_frequency_eV": 3.62, "resistivity_times_mean_free_path_along_best_axis_1e-16_ohm_m2": 11.1, "resistivity_times_mean_free_path_along_worst_axis_1e-16_ohm_m2": 57.4, "spin_polarisation_of_current_percent": 40}, "structure": {"cell": {"a": 7.801, "c": 3.827}, "sites": [["Hf", "3f", 0.2356, 0, 0], ["Zr", "3g", 0.608, 0, 0.5], ["Cr", "1b", 0, 0, 0.5], ["Bi", "2c", "1/3", "2/3", 0]], "relaxed_in": "r²SCAN", "starting_structure": "a calculated one from the Open Quantum Materials Database"}, "ground_state": {"method": "r²SCAN", "program": "dft", "energy_above_hull_meV_per_atom": 2, "magnetic_order": "ferromagnetic", "kind_of_order_is_decided_in_this_method": false}, "notes_on_the_results": {"notes": ["The plasma frequency is 1.54 eV in the ab plane and 3.62 along c, with a root mean square of 2.44.", "The resistivity times λ is 57.4 × 10⁻¹⁶ Ω m² in the ab plane and 11.1 along c, with a harmonic mean of 24.0.", "The mean plasma frequency is 2.04 eV for the majority spin and 1.33 eV for the minority spin, which add in squares. In these sums the two spins have 0.41 and 0.29 states per eV and atom, with root-mean-square velocities of 2.96 and 2.31 × 10⁵ m/s. With one relaxation time, the current's spin polarisation is 40%, in favour of the majority spin.", "The remaining notes are on the crystal's structure and ground state.", "The magnetic order is undecided, since the lowest states are too close to rank with confidence."]}, "run_times": {"this_property": ["r²SCAN single point with band energies, 3 runs (9 atoms, 624 k-points, spin-polarised): from 26 s (bands at 49 k-points) to 76 s (bands at 320 k-points) on 16 vCPUs (AMD EPYC), summing to 2.3 min.", "BoltzTraP2, band interpolation and Boltzmann transport, 2 runs (9 atoms, 13 bands): 3 s (49 irreducible k-points) and 4 s (108 irreducible k-points) on 4 vCPUs (AMD EPYC).", "Together these used 37 vCPU-minutes."]}}